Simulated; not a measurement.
{"material": "AuCu₃ on 3C-SiC(110)", "family": "contacts to silicon carbide", "design": {"semiconductor": "3C-SiC", "face": "(110)", "contact": "AuCu3"}, "name": "AuCu₃ on 3C-SiC(110)", "semiconductor": "3C-SiC", "semiconductor_face": "(110)", "contact": "AuCu3", "contact_structure": "relaxed from COD 9013496", "contact_space_group": "Pm-3m", "spin": "none, so any magnetic order is left out", "terminating_element": null, "segregated_element": null, "method": "Periodic cells of alternating semiconductor and contact, each with two interfaces and its own orientation of the contact, which takes the strain. The learned potential PET-MAD chose each cell's endings and arrangement. Our DFT code then relaxed all but the semiconductor's middle in r²SCAN (PAW, 480 eV). A barrier joins r²SCAN's Fermi level to the bulk's HSE06 band edges through the electrostatic potential in that middle, with spin–orbit coupling in the valence edge. It and the interface energy are means of the cell's two interfaces. The interface energy is against the bulk semiconductor and the strained contact, whose strain energy is the learned potential's, at the chemical potentials given, which are in the middle of any range that is left free, and against the pure element for any added atoms. That with no reservoir has each cell at the potentials that favour it least, of those that the two crystals allow. A relaxation has settled once its forces are under 0.12 eV/Å and the next step promises under 0.03 eV, or once they are under 0.35 eV/Å and two steps have gained under 0.03 eV.", "check_against_measurements": {"summary": "This method failed its comparison with measurements on such contacts. Against 8 published barriers of cleanly laid or reacted contacts on bare 6H-SiC, it was 0.39 eV off (root mean square), and 0.18 eV too high on average. Seven more, on oxygen-covered 3C-SiC, were 0.71 eV too low. Over all 15, the difference between two contacts was 0.51 eV off, which is worse than the 0.41 eV of predicting none, and had the right sign in only 12 of 23 pairs that differ by 0.2 eV or more. Most compounds, and interface energies, are unchecked. The calculated gaps are 0.11 to 0.14 eV under the measured ones in Hara's thesis (Kyoto University). So these values are this method's, and aren't known to be a real contact's.", "properties": {}}, "notes": ["with one cell, the barrier is that of the arrangement found, and another search could give a different one", "every interface is clean and at 0 K; the search lets the outer 3 to 4 Å of each crystal mix, which for a reactive metal can take up most or all of the contact, as that may be only 11 Å thick", "the search is short and can miss the lowest arrangement, and the barriers have no image lowering or band bending", "the k-mesh is shifted to leave out the zone's centre, so states at a band's very edge aren't sampled; a negative barrier means that the Fermi level lies in the band, and its size is rough", "VASP supplied the band edges' small steps from the k-mesh to the true extrema, and the spin–orbit shift"], "electron_barrier_eV": 0.48, "hole_barrier_eV": 1.74, "hse06_band_gap_eV": 2.22, "interface_energy_J_per_m2": 2.32, "interface_energy_with_no_reservoir_J_per_m2": 2.63, "values_are": "means over the cells", "cells_without_a_result": 0, "barrier_standard_error_eV": 0.27, "barrier_standard_error_is": "from the 0.27 eV by which such a contact's cells usually scatter", "chemical_potentials_against_the_elements_eV": {"Si": -0.36, "C": -0.36, "Au": -0.08, "Cu": -0.03}, "cells": [{"contact_face": "(110)", "contact_strains_percent": [1.0, 1.0], "area_angstrom2": 40.2, "formula": "C35Au11Cu28Si39", "electron_barrier_eV": 0.48, "hole_barrier_eV": 1.74, "interface_energy_J_per_m2": 2.32, "rough_electron_barriers_at_the_semiconductors_upper_and_lower_faces_from_the_field_in_its_middle_eV": [0.35, 0.6], "k_mesh": [6, 4, 1], "largest_force_eV_per_angstrom": 0.051, "relaxation_settled": true, "thickest_mixed_layer_angstrom": 0.0, "contact_atoms": 39, "contact_atoms_over_3.6_angstrom_from_the_semiconductors": 24, "structure_from_the_learned_potential": {"lattice_angstrom": [[3.079, 4.354, 0.0], [-6.157, 4.354, 0.0], [0.104, -0.672, 32.947]], "species": ["Cu", "Cu", "Cu", "Cu", "Au", "Au", "Cu", "Cu", "Cu", "Cu", "Si", "C", "Si", "Si", "Si", "C", "C", "Si", "Si", "C", "Si", "C", "Si", "C", "Si", "C", "Si", "C", "Si", "C", "Si", "C", "Si", "C", "Si", "C", "Si", "C", "Si", "C", "Si", "C", "Si", "C", "Si", "C", "Si", "C", "Si", "C", "Si", "C", "Si", "C", "Si", "C", "Si", "C", "Si", "C", "Si", "C", "Si", "C", "Si", "C", "Si", "C", "Si", "Si", "C", "C", "C", "Si", "C", "C", "Si", "Si", "Si", "C", "Si", "C", "Si", "Si", "Au", "Au", "Cu", "Cu", "Au", "Cu", "Cu", "Cu", "Cu", "Au", "Cu", "Au", "Cu", "Cu", "Cu", "Cu", "Cu", "Cu", "Cu", "Au", "Au", "Cu", "Cu", "Cu", "Cu", "Cu", "Cu", "Au", "Au"], "cartesian_positions_angstrom": [[2.003, 4.288, -12.168], [0.37, 2.116, -11.866], [-1.241, 6.424, -11.828], [-2.782, 4.131, -11.83], [-2.017, 1.805, -10.687], [-5.273, 4.407, -10.406], [-3.13, 6.059, -10.248], [-0.94, 4.357, -10.143], [1.457, 3.78, -9.873], [-3.223, 3.545, -9.191], [-4.784, 6.198, -8.592], [0.07, 3.258, -8.49], [-1.486, 2.27, -8.412], [-2.078, 6.838, -8.319], [0.002, 4.387, -7.0], [-1.563, 5.499, -6.97], [-1.504, 1.06, -6.965], [-3.054, 4.337, -6.944], [-3.026, 8.618, -6.914], [-4.61, 5.417, -6.904], [-1.542, 6.525, -5.383], [-3.069, 3.249, -5.402], [-4.629, 6.538, -5.388], [-3.085, 7.604, -5.346], [-1.521, 2.171, -5.396], [-0.006, 3.292, -5.42], [-3.079, 4.354, -3.848], [-1.539, 5.442, -3.848], [-6.157, 4.354, -3.848], [-4.618, 5.442, -3.848], [0.0, 4.354, -3.848], [-1.539, 1.088, -3.848], [-1.539, 6.531, -2.309], [-3.079, 3.265, -2.309], [-4.618, 6.531, -2.309], [-3.079, 7.619, -2.309], [-1.539, 2.177, -2.309], [0.0, 3.265, -2.309], [-3.079, 4.354, -0.77], [-1.539, 5.442, -0.77], [-6.157, 4.354, -0.77], [-4.618, 5.442, -0.77], [0.0, 4.354, -0.77], [-1.539, 1.088, -0.77], [-1.539, 6.531, 0.77], [-3.079, 3.265, 0.77], [-4.618, 6.531, 0.77], [-3.079, 7.619, 0.77], [-1.539, 2.177, 0.77], [0.0, 3.265, 0.77], [-3.079, 4.354, 2.309], [-1.539, 5.442, 2.309], [-6.157, 4.354, 2.309], [-4.618, 5.442, 2.309], [0.0, 4.354, 2.309], [-1.539, 1.088, 2.309], [-1.539, 6.531, 3.848], [-3.079, 3.265, 3.848], [-4.618, 6.531, 3.848], [-3.079, 7.619, 3.848], [-1.539, 2.177, 3.848], [0.0, 3.265, 3.848], [-3.082, 4.352, 5.39], [-1.544, 5.443, 5.416], [-6.149, 4.354, 5.388], [-4.613, 5.445, 5.389], [-0.005, 4.354, 5.378], [-1.54, 1.079, 5.375], [-1.541, 2.174, 6.891], [1.543, 2.194, 6.913], [-0.007, 3.259, 6.905], [-3.088, 3.244, 6.936], [-3.064, 7.618, 6.956], [-1.543, 6.516, 6.986], [1.517, 5.408, 8.388], [-4.589, 5.477, 8.442], [-3.095, 4.344, 8.453], [0.019, 0.041, 8.459], [0.002, 4.309, 8.462], [-1.549, 5.393, 8.527], [-1.366, 2.048, 9.924], [0.026, 3.209, 9.936], [1.474, 2.102, 10.073], [-1.682, 5.899, 10.386], [-3.213, 3.372, 10.711], [-2.955, 8.13, 10.854], [-0.746, 3.985, 11.637], [-3.532, 5.647, 11.916], [1.255, 5.562, 12.076], [-1.185, 5.861, 13.146], [0.48, 1.227, 13.2], [2.068, 3.453, 13.268], [-2.704, 3.494, 13.309], [-0.312, 3.546, 14.398], [-4.946, 3.525, 14.5], [-3.407, 5.683, 14.551], [-1.864, 1.362, 14.584], [-2.607, 3.536, 15.861], [-1.092, 5.708, 15.807], [0.438, 1.386, 15.828], [1.969, 3.529, 15.817], [-3.402, 5.701, 17.179], [-0.339, 3.535, 17.12], [-4.948, 3.54, 17.144], [-1.865, 1.352, 17.152], [-1.109, 5.705, 18.452], [-2.625, 3.541, 18.467], [1.947, 3.478, 18.358], [0.439, 1.352, 18.491], [-4.873, 3.502, 19.792], [-1.894, 1.402, 19.72], [-3.391, 5.683, 19.843], [-0.336, 3.563, 19.829]]}, "structure_relaxed_in_r2scan": {"lattice_angstrom": [[3.079, 4.354, 0.0], [-6.157, 4.354, 0.0], [0.147, -0.678, 32.944]], "species": ["Cu", "Cu", "Cu", "Cu", "Au", "Au", "Cu", "Cu", "Cu", "Cu", "Si", "C", "Si", "Si", "Si", "C", "C", "Si", "Si", "C", "Si", "C", "Si", "C", "Si", "C", "Si", "C", "Si", "C", "Si", "C", "Si", "C", "Si", "C", "Si", "C", "Si", "C", "Si", "C", "Si", "C", "Si", "C", "Si", "C", "Si", "C", "Si", "C", "Si", "C", "Si", "C", "Si", "C", "Si", "C", "Si", "C", "Si", "C", "Si", "C", "Si", "C", "Si", "Si", "C", "C", "C", "Si", "C", "C", "Si", "Si", "Si", "C", "Si", "C", "Si", "Si", "Au", "Au", "Cu", "Cu", "Au", "Cu", "Cu", "Cu", "Cu", "Au", "Cu", "Au", "Cu", "Cu", "Cu", "Cu", "Cu", "Cu", "Cu", "Au", "Au", "Cu", "Cu", "Cu", "Cu", "Cu", "Cu", "Au", "Au"], "cartesian_positions_angstrom": [[2.006, 4.313, -12.182], [0.363, 2.136, -11.857], [-1.261, 6.446, -11.825], [-2.812, 4.126, -11.842], [-2.031, 1.807, -10.692], [-5.302, 4.412, -10.373], [-3.133, 6.041, -10.267], [-0.988, 4.372, -10.177], [1.375, 3.761, -9.955], [-3.236, 3.511, -9.154], [-4.743, 6.216, -8.581], [0.103, 3.262, -8.481], [-1.445, 2.258, -8.436], [-2.125, 6.829, -8.328], [0.013, 4.399, -7.002], [-1.569, 5.5, -6.969], [-1.495, 1.072, -6.968], [-3.053, 4.326, -6.949], [-3.023, 8.622, -6.897], [-4.61, 5.405, -6.893], [-1.539, 6.523, -5.384], [-3.069, 3.247, -5.394], [-4.627, 6.539, -5.392], [-3.084, 7.601, -5.337], [-1.519, 2.174, -5.4], [-0.004, 3.297, -5.416], [-3.079, 4.354, -3.848], [-1.539, 5.442, -3.848], [-6.157, 4.354, -3.848], [-4.618, 5.442, -3.848], [0.0, 4.354, -3.848], [-1.539, 1.088, -3.848], [-1.539, 6.531, -2.309], [-3.079, 3.265, -2.309], [-4.618, 6.531, -2.309], [-3.079, 7.619, -2.309], [-1.539, 2.177, -2.309], [0.0, 3.265, -2.309], [-3.079, 4.354, -0.77], [-1.539, 5.442, -0.77], [-6.157, 4.354, -0.77], [-4.618, 5.442, -0.77], [0.0, 4.354, -0.77], [-1.539, 1.088, -0.77], [-1.539, 6.531, 0.77], [-3.079, 3.265, 0.77], [-4.618, 6.531, 0.77], [-3.079, 7.619, 0.77], [-1.539, 2.177, 0.77], [0.0, 3.265, 0.77], [-3.079, 4.354, 2.309], [-1.539, 5.442, 2.309], [-6.157, 4.354, 2.309], [-4.618, 5.442, 2.309], [0.0, 4.354, 2.309], [-1.539, 1.088, 2.309], [-1.539, 6.531, 3.848], [-3.079, 3.265, 3.848], [-4.618, 6.531, 3.848], [-3.079, 7.619, 3.848], [-1.539, 2.177, 3.848], [0.0, 3.265, 3.848], [-3.085, 4.355, 5.393], [-1.545, 5.443, 5.408], [-6.151, 4.357, 5.392], [-4.617, 5.449, 5.387], [-0.006, 4.355, 5.383], [-1.541, 1.082, 5.375], [-1.551, 2.179, 6.897], [1.54, 2.198, 6.918], [-0.012, 3.262, 6.905], [-3.091, 3.254, 6.93], [-3.067, 7.619, 6.949], [-1.542, 6.518, 6.976], [1.506, 5.415, 8.39], [-4.598, 5.477, 8.439], [-3.101, 4.353, 8.452], [0.01, 0.046, 8.456], [-0.006, 4.309, 8.47], [-1.554, 5.4, 8.517], [-1.348, 2.018, 9.949], [0.023, 3.208, 9.951], [1.448, 2.056, 10.11], [-1.688, 5.934, 10.356], [-3.208, 3.367, 10.683], [-2.999, 8.156, 10.829], [-0.776, 4.022, 11.626], [-3.471, 5.652, 11.915], [1.254, 5.557, 12.097], [-1.195, 5.89, 13.13], [0.517, 1.17, 13.164], [2.074, 3.439, 13.271], [-2.708, 3.495, 13.304], [-0.307, 3.544, 14.357], [-4.948, 3.517, 14.511], [-3.4, 5.678, 14.558], [-1.852, 1.355, 14.59], [-2.602, 3.53, 15.852], [-1.076, 5.71, 15.797], [0.438, 1.383, 15.804], [1.968, 3.53, 15.814], [-3.386, 5.688, 17.18], [-0.335, 3.537, 17.108], [-4.944, 3.543, 17.142], [-1.851, 1.352, 17.148], [-1.098, 5.704, 18.442], [-2.612, 3.543, 18.459], [1.948, 3.463, 18.346], [0.438, 1.339, 18.508], [-4.841, 3.498, 19.788], [-1.889, 1.402, 19.712], [-3.372, 5.683, 19.845], [-0.316, 3.57, 19.829]]}}], "notes_on_the_results": {"notes": ["the search could add or remove atoms at the chemical potentials given, as if from a reservoir, and the interface energy includes what that gained; had the two crystals been their only source, with pure elements left over, the same cells would give 2.63 J/m², or less if those elements reacted in turn"]}, "run_times": ["structure search with the learned potential PET-MAD, 2 runs (113 to 167 atoms): 616 to 726 s each on 16 vCPUs (AMD EPYC, Intel Xeon).", "r²SCAN relaxation in our DFT code (113 atoms): 98 s on 16 vCPUs (AMD EPYC).", "r²SCAN single point in our DFT code (113 atoms): 389 s on 16 vCPUs (AMD EPYC)."]}